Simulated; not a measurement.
{"formula": "Zr2MnFe3", "space_group": "P6_3/mmc", "property": "electric field gradients and quadrupole couplings", "method": {"name": "r²SCAN", "program": "dft", "known_error": "In our tests on 74 crystals, none a known magnet or with a U, 83 quadrupole couplings lay typically 10% from the measured ones, but small ones can be far off, and in four salts with nearly degenerate d orbitals Fe's Mössbauer splittings were mostly 1.6 to 3 times too large."}, "notes": ["The gradients are for atoms at rest. Vzz is the tensor's principal value of largest size. A coupling is the size of eQVzz/h, for the isotope's tabulated quadrupole moment Q (Stone, IAEA, INDC(NDS)-0833, 2021).", "The gradients are those of the magnetic state, whose order, uneven filling of the orbitals or slight distortion can give a site a gradient or an asymmetry that the structure's symmetry forbids. Where it makes a site's atoms differ, the largest is given. An NQR line leaves out the hyperfine field of that order, which would split it.", "The remaining notes are on the crystal's structure and ground state.", "r²SCAN puts the magnetic metals Cr, Fe and Co too low in energy beside many of their compounds, so one that has been made can seem unstable, most of all where that element is among its competing phases.", "r²SCAN can give a metal moments that are too large, or that the real one lacks, and can choose the wrong order."], "caution": "Some of these results are doubtful; see the notes after them.", "structure": {"cell": {"a": 5.009, "c": 8.428}, "sites": [["Zr", "4f", "1/3", "2/3", 0.064], ["Mn", "2a", 0, 0, 0], ["Fe", "6h", 0.8326, 0.6652, 0.25]], "relaxed_in": "r²SCAN", "starting_structure": "a calculated one from the Alexandria database"}, "values": {"sites": {"Zr": {"Vzz_1e21_V_per_m2": 0.49, "asymmetry": 0.0, "isotope": "91Zr", "quadrupole_coupling_size_MHz": 2.1, "highest_NQR_line_MHz": 0.63}, "Mn": {"Vzz_1e21_V_per_m2": -4.53, "asymmetry": 0.0, "Vzz_axis": "along c", "isotope": "55Mn", "quadrupole_coupling_size_MHz": 36.1, "highest_NQR_line_MHz": 10.8}, "Fe": {"Vzz_1e21_V_per_m2": -4.45, "asymmetry": 0.31}}}, "ground_state": {"method": "r²SCAN", "program": "dft", "energy_above_hull_meV_per_atom": 23, "magnetic_order": "ferrimagnetic"}, "notes_on_the_results": {"notes": ["By Löwdin's projections, Mn's d orbitals hold 5.78 electrons, and dxy + dx²−y² − (dxz + dyz)/2 − dz² is −0.09, with z along the axis of Vzz. These counts move charge from anions to cations, so they compare only between sites with like neighbours, and to about 0.03 electron. A positive imbalance makes Vzz more positive, but uneven p orbitals, which aren't counted, often outweigh it.", "At Zr and Fe, a coarser mesh of k-points may change the gradient by up to a quarter, or by 0.04 × 10²¹ V/m² where it is small.", "The remaining notes are on the crystal's structure and ground state.", "Another structure of this formula, one from the Materials Project in space group R-3m, lies 18 meV per atom below the crystal."]}, "run_times": {"this_property": ["r²SCAN single point with electric field gradients, 2 runs (12 atoms, spin-polarised): 21 s (600 k-points) and 33 s (1,352 k-points) on 16 vCPUs (AMD EPYC).", "r²SCAN single point (12 atoms, 600 k-points, spin-polarised): 27 s on 16 vCPUs (AMD EPYC).", "Together these used 22 vCPU-minutes."]}}